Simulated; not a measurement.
{"film": "amorphous In–Zn oxide (In:Zn = 1:5)", "defect": "none", "method": "Plane-wave PAW DFT in VASP 6.6.1, with the potentials In_d, Ga_d_GW, Zn, O and H, at 450 eV, in a periodic amorphous cell of about 72 metal atoms, made self-consistent at the one k-point (¼, ¼, ¼). Each run begins with a rough one in PBEsol, which in a charged cell gives a BRMIX warning, as it starts from neutral atoms. Every run is a single point at a structure that r²SCAN relaxed in our DFT code, in a cell that a learned potential had quenched. r²SCAN and LAK are meta-GGAs, and HSE06 is a screened hybrid. A shift is a core electron's binding energy, as XPS sees it, less its element's mean in the perfect cell. An initial-state shift has no hole, and is that of the depth of r²SCAN's 1s level, for the metals too. A shift with the hole comes from the cost in total energy of taking an electron from one atom's O 1s, In 3d, Ga 2p or Zn 2p shell and out of the cell, while the valence electrons relax, without spin, and the atoms and the other core electrons are held. That cost less the 1s level's depth is set against its mean over eight O, or two atoms of that metal, drawn at random from the perfect cell, and the difference is added to the initial-state shift. So a cell's drawn atoms of one element have the same mean shift in every method, and the methods' agreement on the metals is partly by construction. The crystals were relaxed in r²SCAN in VASP, and then run likewise. In, Ga and Zn count as bonded to O within 2.65, 2.35 and 2.5 Å, and to H within 2.45, 2.2 and 2.25, and H to O within 1.3.", "film's_making": "The film is modelled by 6 cubic, periodic and stoichiometric cells of 150 atoms, with no surface and no hydrogen of their own. A learned potential cooled each from a melt, at 30 K/ps from 1,900 to 700 K, at no pressure. Most compositions were cooled more slowly, but those like this one then tend to crystallise. 2 more of this film's cells were dropped for beginning to crystallise. r²SCAN relaxed the cells to zero pressure, though a cube keeps a shear stress of about 1 GPa, and aged them: it put a vacancy (neutral, and +2) or a proton at each O, or a hydride beside each metal atom, relaxed, undid that and relaxed again, and kept any form that was over 0.04 eV lower with no O–O or metal–metal bond. A wider search can still find lower ones. A sputtered or ALD film isn't made so, and its structure may differ.", "known_errors": "An initial-state shift can have the wrong sign beside a defect: in our first 450 or so defects, r²SCAN's hole added 0.4 to 1.0 eV at a hydroxyl, and took 0.3 to 1.0 eV from a metal with trapped electrons, 0.2 ± 0.1 from a hydride's metal and 0.1 ± 0.2 from an O beside a vacancy. Beside a charged defect that was alone, with no free carriers, the shifts would be roughly 0.2 eV higher for each positive charge and lower for each negative one, which can be 100% of them, and that isn't added. The few drawn atoms leave the zero of the shifts with a hole unsure by about 0.04 eV, or 8% of a shift of 0.5 eV. In five defects' cells, a cutoff of 600 eV or four k-points moved r²SCAN's shifts by at most 0.01 eV, or 2% of their mean size. Between gases, such shifts were within about 5% of those of PySCF with all electrons, though each metal had only two or three gases. No larger cell was tried, and no second code has repeated a film.", "lab_check": "Against hydroxyls' measured O 1s shifts in eight crystalline hydroxides and oxyhydroxides, r²SCAN's were 14% (0.16 eV) off on average, mostly too small, which passes our bar of 25%. LAK's and HSE06's were 12% off. In amorphous InGaZnO₄, ZnGa₂O₄ and ZnAl₂O₄, seven separations of O 1s from a metal's line, less the same in that metal's own oxide, were 92% (0.23 eV) off in r²SCAN, which misses that bar, though the sources themselves scatter by 0.1 to 0.3 eV. The shifts of metal–metal bonds in GaSe and InSe had the right sign and were 33% too small, but are too few for a test. No shift at a vacancy or a hydride was checked.", "series": "XPS shifts: perfect cells of amorphous In–Zn oxide (In:Zn = 1:5)", "cell": {"name": "cell 4", "atoms": "In12 Zn60 O78", "side_Å": 12.29, "film's_density_g/cm³": 5.92}, "atoms": [{"line": "In 3d of atom 0", "neighbours": "O at 2.09, 2.10, 2.20, 2.21 and 2.21 Å; nearest metal Zn at 2.97 Å", "initial-state_shift_in_r²SCAN_eV": -0.08, "shift_with_the_hole_eV": {"r²SCAN": -0.1, "LAK": -0.09, "HSE06": -0.08}}, {"line": "In 3d of atom 10", "neighbours": "O at 2.17, 2.18, 2.18, 2.20, 2.22 and 2.29 Å; nearest metal Zn at 3.15 Å", "initial-state_shift_in_r²SCAN_eV": -0.28, "shift_with_the_hole_eV": {"r²SCAN": -0.26, "LAK": -0.26, "HSE06": -0.27}}, {"line": "Zn 2p of atom 27", "neighbours": "O at 1.93, 1.96, 2.02 and 2.09 Å; nearest metal Zn at 2.74 Å", "initial-state_shift_in_r²SCAN_eV": -0.12, "shift_with_the_hole_eV": {"r²SCAN": -0.11, "LAK": -0.1, "HSE06": -0.12}}, {"line": "Zn 2p of atom 49", "neighbours": "O at 1.91, 1.97, 2.00 and 2.04 Å; nearest metal Zn at 2.66 Å", "initial-state_shift_in_r²SCAN_eV": -0.09, "shift_with_the_hole_eV": {"r²SCAN": -0.1, "LAK": -0.11, "HSE06": -0.1}}, {"line": "O 1s of atom 91", "neighbours_(and_how_many_O_each_metal_has)": "Zn at 1.97 Å (4 O), Zn at 2.01 Å (5 O), Zn at 2.01 Å (4 O), In at 2.21 Å (5 O)", "initial-state_shift_in_r²SCAN_eV": 0.05, "shift_with_the_hole_eV": {"r²SCAN": -0.04, "LAK": -0.01, "HSE06": -0.02}}, {"line": "O 1s of atom 92", "neighbours_(and_how_many_O_each_metal_has)": "Zn at 1.94 Å (4 O), Zn at 2.04 Å (4 O), Zn at 2.05 Å (5 O), In at 2.06 Å (5 O)", "initial-state_shift_in_r²SCAN_eV": 0.06, "shift_with_the_hole_eV": {"r²SCAN": 0.06, "LAK": 0.05, "HSE06": 0.09}}, {"line": "O 1s of atom 96", "neighbours_(and_how_many_O_each_metal_has)": "Zn at 1.88 Å (4 O), Zn at 1.99 Å (5 O), Zn at 2.03 Å (5 O), Zn at 2.13 Å (5 O)", "initial-state_shift_in_r²SCAN_eV": -0.49, "shift_with_the_hole_eV": {"r²SCAN": -0.52, "LAK": -0.53, "HSE06": -0.55}}, {"line": "O 1s of atom 101", "neighbours_(and_how_many_O_each_metal_has)": "Zn at 1.91 Å (3 O), Zn at 1.93 Å (4 O), Zn at 2.02 Å (4 O), Zn at 2.03 Å (4 O)", "initial-state_shift_in_r²SCAN_eV": 0.13, "shift_with_the_hole_eV": {"r²SCAN": 0.21, "LAK": 0.22, "HSE06": 0.22}}, {"line": "O 1s of atom 109", "neighbours_(and_how_many_O_each_metal_has)": "Zn at 1.89 Å (4 O), Zn at 1.96 Å (4 O), Zn at 2.00 Å (5 O), Zn at 2.18 Å (5 O)", "initial-state_shift_in_r²SCAN_eV": -0.2, "shift_with_the_hole_eV": {"r²SCAN": -0.2, "LAK": -0.2, "HSE06": -0.21}}, {"line": "O 1s of atom 115", "neighbours_(and_how_many_O_each_metal_has)": "Zn at 1.95 Å (4 O), Zn at 1.96 Å (4 O), Zn at 1.96 Å (4 O), Zn at 2.01 Å (4 O)", "initial-state_shift_in_r²SCAN_eV": 0.16, "shift_with_the_hole_eV": {"r²SCAN": 0.21, "LAK": 0.2, "HSE06": 0.2}}, {"line": "O 1s of atom 120", "neighbours_(and_how_many_O_each_metal_has)": "Zn at 1.96 Å (4 O), Zn at 1.97 Å (4 O), Zn at 2.09 Å (5 O), In at 2.10 Å (5 O)", "initial-state_shift_in_r²SCAN_eV": -0.41, "shift_with_the_hole_eV": {"r²SCAN": -0.41, "LAK": -0.42, "HSE06": -0.42}}, {"line": "O 1s of atom 144", "neighbours_(and_how_many_O_each_metal_has)": "Zn at 1.94 Å (4 O), Zn at 1.95 Å (4 O), Zn at 2.09 Å (5 O), In at 2.15 Å (5 O)", "initial-state_shift_in_r²SCAN_eV": -0.13, "shift_with_the_hole_eV": {"r²SCAN": -0.14, "LAK": -0.14, "HSE06": -0.13}}], "initial-state_shifts_of_all_its_atoms_in_r²SCAN_eV": {"In": {"atoms": 12, "standard_deviation": 0.16, "least": -0.28, "most": 0.3, "mean_by_neighbours,_where_three_or_more_have_them": {"the 10 with 5 O": 0.05}}, "Zn": {"atoms": 60, "standard_deviation": 0.26, "least": -0.51, "most": 1.07, "mean_by_neighbours,_where_three_or_more_have_them": {"the 50 with 4 O": 0.02, "the 9 with 5 O": -0.23}}, "O": {"atoms": 78, "standard_deviation": 0.29, "least": -0.63, "most": 0.67, "mean_by_neighbours,_where_three_or_more_have_them": {"the 14 with In2Zn2": 0.11, "the 3 with InZn2": -0.27, "the 25 with InZn3": -0.03, "the 31 with Zn4": 0.0}}}, "mean_binding_energy_of_O_1s_less_a_metal_line's,_less_the_same_in_its_crystalline_oxide_eV": {"In 3d, against In₂O₃": {"r²SCAN": -0.07, "LAK": -0.13, "HSE06": -0.13}, "Zn 2p, against ZnO": {"r²SCAN": -0.39, "LAK": -0.41, "HSE06": -0.37}}, "mean_seconds_for_one_hole_on_16_vCPUs,_with_the_last_two_starting_from_r²SCAN's_orbitals": {"the start in PBEsol": 171, "r²SCAN": 266, "LAK": 448, "HSE06": 1867}, "run_times": ["r²SCAN ground state, with core levels and field gradients, in VASP (150 atoms): 481 s on 16 vCPUs (AMD EPYC).", "single points with a core hole in r²SCAN, then LAK, then HSE06, in VASP, 12 runs (150 atoms): 1,920 to 4,833 s each on 16 vCPUs (AMD EPYC, Intel Xeon).", "LAK ground state, with core levels and field gradients, in VASP (150 atoms): 732 s on 16 vCPUs (AMD EPYC).", "HSE06 ground state, with core levels and field gradients, in VASP (150 atoms): 1,843 s on 16 vCPUs (AMD EPYC)."]}